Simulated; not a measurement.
{"property": "adsorption energy", "adsorbate": "Pt(MeCp)Me3", "adsorbate_name": "trimethyl(methylcyclopentadienyl)platinum", "adsorbate_formula": "C9H16Pt", "surface": "TiN(111), with a full layer of O in the places of the next N", "series": ["Adsorption of Pt(MeCp)Me3 on TiN(111), changing how the surface is ended"], "definition": "The energy of the slab with one adsorbate, less those of the relaxed clean slab and the free adsorbate, so that a negative one means binding. It has no zero-point, thermal or spin–orbit term.", "method": "Plane-wave PAW DFT, with a dipole correction and Gaussian smearing of 0.2 eV, extrapolated to none. r²SCAN+rVV10 relaxed the slabs at a cutoff of 570 eV with a shifted 2×2 mesh, and their energies are single points with a shifted 3×3 mesh. rev-vdW-DF2 and vdW-DF2 each relaxed the lowest structure and its references again, with no search of its own (so a looser form may be lower in it) and with the slab scaled to its own lattice, at 510 eV (570 for vdW-DF2). The free adsorbate is in a box, at Γ with 0.01 eV of smearing, relaxed from a conformer that the learned potential OrbMol chose. The DFT code's cutoffs are the middle of a smooth edge, and its single points have its search for lower electronic states. The slab's runs have no spin.", "slab": "The slab was cut from the bulk crystal, with 7 atomic layers, of which 4 are Ti. The lowest 3 are held at the bulk's places. A held layer of O covers its back. Its cell has 48 Ti, 36 N and 24 O, and one adsorbate on one side, which is 1.08 per nm².", "search": "The learned potential PET-MAD with D3 and another learned potential proposed poses from 240 starts and 48 further moves. DFT took a few steps in 14 trials, and went on to relax 4. The search was for the whole molecule, and didn't look for its reactions, whose products may lie much lower. A further search with PET-MAD, from 80 more starts, let the molecule's ligands slip on its metal, and DFT's trials include its best whole poses. Starts were put in contact, so a barrier may lie between the gas and a structure here.", "known_errors": "This sort of face wasn't checked against measurements. On others r²SCAN+rVV10 mostly bound small adsorbates too strongly, with mean errors of 23% for atoms, radicals and CO on bare metals, 31% for other molecules there and 41% on bare conducting compounds. Against the RPA on its own structures, on Cu, Ru, Mo and TiN, r²SCAN+rVV10 bound molecules more strongly by 0.42 eV on average (44%, in 38 cases), and atoms and radicals by 0.45 eV (12%, in 17). rev-vdW-DF2 did so by 21% and 13%. In 70 random cases, two searches that were at least as thorough as this one differed by over 0.05 eV in five (by up to 1.2 eV, or about 50%), and in a sixth only one of them found a minimum with the molecule whole. So a lower structure is missed in a few per cent or more. In 25 cases, 1.3 to 2 times the area moved the energy by 0.02 eV on average (1%), and 0.19 at most. On ten metallic faces two more held layers moved CO's and O's energies by 0.06 eV on average (2%), and by 0.13 at most.", "notes": ["The full, ordered layer is an idealised ending."], "adsorption_energy_eV": {"r²SCAN+rVV10": -0.7, "rev-vdW-DF2": -0.52, "vdW-DF2": -0.94}, "agreement": "The 3 functionals agree on the sign. They span 0.42 eV, or 60% of r²SCAN+rVV10's value.", "in_r²SCAN+rVV10": {"geometry": {"about": "A bond here is a distance within 0.4 Å of the sum of two covalent radii, or 0.3 Å with H.", "binding": "Its Pt is bonded to 1 Ti of the surface; 1 of its C is bonded to 1 Ti of the surface. Within the slab 3 Ti–N bonds opened.", "bonds_to_the_surface": {"adsorbate Pt (which had bonds to 8 C) to surface Ti (which had 3 N and 3 O among its neighbours)": {"ang": [2.78], "bond_index_ICOBI": [0.24]}, "adsorbate C (which had bonds to 3 H and 1 Pt) to surface Ti (which had 3 N and 3 O among its neighbours)": {"ang": [2.76], "bond_index_ICOBI": [0.1]}}, "height_of_its_lowest_C_over_the_outermost_O_ang": 2.72, "its_most_changed_bonds_free_and_adsorbed_ang": {"Pt–C": [[2.328, 2.291], [2.332, 2.297], [2.059, 2.094], [2.056, 2.09]], "C–C": [[1.428, 1.441], [1.434, 1.442], [1.431, 1.435], [1.49, 1.487]]}, "largest_move_in_the_slab_but_for_H_ang": {"Ti": 1.69}, "shortest_distance_to_its_periodic_images_ang": 3.93}, "parts_of_the_energy_eV": {"straining_the_slab": 1.62, "straining_the_adsorbate": 0.24, "between_its_periodic_images_without_the_slab": -0.03, "joining_the_two_in_those_shapes": -2.53}, "rVV10's_term_within_the_whole_eV": -0.58, "bader_charges_e": {"net_on_the_adsorbate's_atoms": 0.18, "at_its_closest_bonds_before_and_after": {"adsorbate Pt (which had bonds to 8 C)": [0.55, 0.37], "adsorbate C (which had bonds to 3 H and 1 Pt)": [-0.07, -0.15], "surface Ti (which had 3 N and 3 O among its neighbours)": [2.09, 2.14]}}, "dipole_of_the_free_adsorbate_debye": 1.8, "work_function_clean_and_covered_eV": [5.64, 2.68], "d_band_centre_of_the_clean_site_from_the_fermi_level_eV": {"Ti": 0.69}, "other_relaxed_structures": [{"binding": "No atom of it is within bonding distance of the surface, and it has no ordinary hydrogen bond.", "energy_from_the_same_zero_eV": -0.65}], "structure": {"about": "In Å, from the slab's nearest atom, with z along the outward normal.", "cell_ang": [[10.347, 0.0, 0.0], [-5.174, 8.961, 0.0], [0.0, 0.0, 30.0]], "adsorbate": ["Pt -1.67 2.97 3.53", "C -0.54 1.13 2.75", "C 0.38 1.87 3.57", "C 1.67 2.46 3.10", "C -0.15 1.91 4.88", "C -1.38 1.16 4.90", "C -1.61 0.68 3.60", "H -0.36 0.79 1.74", "H 2.07 3.16 3.83", "H 1.55 2.97 2.14", "H 2.40 1.67 2.94", "H 0.30 2.41 5.73", "H -2.02 1.00 5.76", "H -2.46 0.09 3.26", "C -0.98 4.79 2.77", "H -0.39 5.24 3.58", "H -1.79 5.46 2.50", "H -0.30 4.67 1.92", "C -2.45 4.25 4.98", "H -1.63 4.60 5.60", "H -3.17 3.70 5.58", "H -2.95 5.10 4.52", "C -3.61 3.23 2.76", "H -4.28 2.91 3.56", "H -3.81 4.26 2.51", "H -3.84 2.59 1.90"], "nearest_atoms_of_the_slab": ["O 0.00 0.00 0.00", "O 0.00 5.99 0.00", "O -5.18 2.99 0.01", "O -2.57 1.52 0.14", "Ti -1.74 3.01 0.75", "O -0.03 2.99 0.15", "O -2.58 4.48 0.13", "O 2.58 1.50 0.00", "O 2.58 4.48 0.00", "Ti 0.82 1.51 -1.04", "Ti -4.29 1.54 -1.04", "Ti 0.82 4.49 -1.04", "Ti -1.71 0.04 -1.04", "O -2.59 7.48 0.00", "O -5.18 5.99 0.00", "O -5.18 0.00 0.00", "Ti -4.29 4.46 -1.03", "Ti -1.70 5.95 -1.04", "Ti 3.46 3.01 -0.88", "O -2.60 -1.49 0.00", "Ti 0.87 -1.48 -0.89", "N -0.84 4.53 -2.22", "N -3.51 3.00 -2.22", "N -0.84 1.45 -2.23"]}}, "as_the_other_functionals_relaxed_it": {"rev-vdW-DF2": {"lattice_longer_by_percent": 0.1, "binding": "Its Pt is bonded to 1 Ti of the surface. Within the slab 3 Ti–N bonds opened.", "bond_from_its_Pt_to_Ti_ang": 2.79}, "vdW-DF2": {"lattice_longer_by_percent": 2.5, "binding": "Its Pt is bonded to 1 Ti of the surface. Within the slab 3 Ti–N bonds opened.", "bond_from_its_Pt_to_Ti_ang": 2.89}}, "orbital_levels_from_the_vacuum_eV": {"about": "An empty level within 1.2 eV of the vacuum is left out.", "r²SCAN+rVV10": {"free_adsorbate": {"highest_filled": -5.28}}}, "runs_below": "They are those on the slab with its adsorbate, and any that ran out of memory. The references' had like inputs, and are left out with their warnings. The first steps were stopped after six on purpose, which the DFT code can call a failure.", "run_times": ["relaxations with a learned potential, and not DFT (134 atoms): 49 s on one shared H100.", "search for poses with the learned potential PET-MAD-S 1.6.0 and D3, 2 runs (134 atoms): 1,324 to 1,661 s each on 16 vCPUs (AMD EPYC).", "r²SCAN+rVV10 first steps from several poses in the DFT code, 4 runs (134 atoms): 935 to 3,900 s each on 8 vCPUs (AMD EPYC, Intel Xeon).", "r²SCAN+rVV10 relaxation, 5 runs (134 atoms): 357 to 1,925 s each on 8 vCPUs (AMD EPYC, Intel Xeon).", "run in the DFT code that needed more memory, 2 runs: 558 to 1,093 s each on 8 vCPUs (AMD EPYC, Intel Xeon).", "r²SCAN+rVV10 single point (134 atoms): 428 s on 16 vCPUs (AMD EPYC).", "r²SCAN+rVV10 single point, 3 runs (134 atoms): 461 to 898 s each on 8 vCPUs (AMD EPYC, Intel Xeon).", "rev-vdW-DF2 relaxation (134 atoms): 1,345 s on 8 vCPUs (Intel Xeon).", "rev-vdW-DF2 single point (134 atoms): 193 s on 8 vCPUs (Intel Xeon).", "vdW-DF2 relaxation (134 atoms): 753 s on 8 vCPUs (AMD EPYC).", "vdW-DF2 single point (134 atoms): 258 s on 16 vCPUs (Intel Xeon)."]}